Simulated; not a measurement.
{"formula": "LiLa4RhO8", "space_group": "Cmmm", "property": "electric field gradients and quadrupole couplings", "method": {"name": "r²SCAN", "program": "dft", "known_error": "In our tests on 74 crystals, none a known magnet or with a U, 83 quadrupole couplings lay typically 10% from the measured ones, but small ones can be far off, and in four salts with nearly degenerate d orbitals Fe's Mössbauer splittings were mostly 1.6 to 3 times too large."}, "notes": ["The gradients are for atoms at rest. Vzz is the tensor's principal value of largest size. A coupling is the size of eQVzz/h, for the isotope's tabulated quadrupole moment Q (Stone, IAEA, INDC(NDS)-0833, 2021). A site's number counts its element's sites in the structure's order.", "The gradients are those of the magnetic state, whose order, uneven filling of the orbitals or slight distortion can give a site a gradient or an asymmetry that the structure's symmetry forbids. Where it makes a site's atoms differ, the largest is given. An NQR line leaves out the hyperfine field of that order, which would split it.", "The remaining notes are on the crystal's structure and ground state.", "r²SCAN can choose the wrong magnetic order, or give one to a crystal that really has none."], "caution": "The crystal's structure or ground state is in some doubt; see the notes after the results.", "structure": {"cell": {"a": 5.746, "b": 12.536, "c": 5.697}, "sites": [["Li", "2a", 0, 0, 0], ["La", "4i", 0, 0.3517, 0], ["La", "4j", 0, 0.1503, 0.5], ["Rh", "2c", 0.5, 0, 0.5], ["O", "8m", 0.25, 0.25, 0.2477], ["O", "8o", 0.2548, 0, 0.2592]], "relaxed_in": "r²SCAN", "starting_structure": "a calculated one, made by putting other elements into a structure from the Materials Project or the Crystallography Open Database and relaxing it with the learned potential PET-OMat"}, "values": {"sites": {"Li": {"Vzz_1e21_V_per_m2": 0.42, "asymmetry": 0.0, "isotope": "7Li", "quadrupole_coupling_size_MHz": 0.401, "highest_NQR_line_MHz": 0.201}, "La1": {"Vzz_1e21_V_per_m2": -2.08, "asymmetry": 0.13, "Vzz_axis": "along c", "isotope": "139La", "quadrupole_coupling_size_MHz": 10.4, "highest_NQR_line_MHz": 2.22}, "La2": {"Vzz_1e21_V_per_m2": -2.26, "asymmetry": 0.54, "Vzz_axis": "along a", "isotope": "139La", "quadrupole_coupling_size_MHz": 11.2, "highest_NQR_line_MHz": 2.34}, "Rh": {"Vzz_1e21_V_per_m2": 13.9, "asymmetry": 0.19}, "O1": {"Vzz_1e21_V_per_m2": 0.76, "asymmetry": 0.31, "isotope": "17O", "quadrupole_coupling_size_MHz": 0.468, "highest_NQR_line_MHz": 0.138}, "O2": {"Vzz_1e21_V_per_m2": 5.75, "asymmetry": 0.29, "isotope": "17O", "quadrupole_coupling_size_MHz": 3.56, "highest_NQR_line_MHz": 1.05}}}, "ground_state": {"method": "r²SCAN", "program": "dft", "energy_above_hull_meV_per_atom": 17, "magnetic_order": "antiferromagnetic"}, "notes_on_the_results": {"notes": ["The remaining notes are on the crystal's structure and ground state.", "The crystal lies 17 meV per atom above another structure of this formula, one built by analogy with a form of LiLa₄NiO₈, in space group Cmmm too but with its atoms arranged differently.", "Without a U, the gap in r²SCAN of a compound with moments on an open d shell can be several times too narrow.", "The ground state leaves out spin–orbit coupling, which is strong on Rh, and can change or remove the moments, and with them the order and any gap."]}, "run_times": {"this_property": ["r²SCAN single point with electric field gradients (28 atoms, 128 k-points, spin-polarised): 66 s on 16 vCPUs (Intel Xeon)."]}}